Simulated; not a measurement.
{"formula": "Y3MoB7", "space_group": "Cmcm", "property": "optical response and colour of a metal", "method": {"name": "r²SCAN", "program": "dft", "known_error": "In our tests on 21 metals, its reflectance near 633 nm missed the measured one by 4 percentage points in the median, but by 19 to 28 in copper, TiN and AuAl₂, and in an earlier test by 38 in VN."}, "notes": ["The spectrum is that of independent particles, without local fields or spin–orbit coupling. The free electrons' damping isn't calculated, but taken as 0.1 eV. The transitions between bands are smeared by 0.1 eV, and their lifetimes, which would smooth peaks and dips, are left out.", "A reflectance is a flat surface's at normal incidence, and the colour is that of its mirror reflection in daylight. They and ε are means over polarisations. The film is free-standing and has that mean ε, and the sunlight is AM1.5G. The sphere is far smaller than the wavelength, and a value for a range is a mean over photon energy.", "The lowest plasmon is taken as the first energy at which ε₁ rises through zero with an ε₂ under 2, or under 5 if that zero is sharp. The strongest peak of energy loss can lie far higher. Over 8 eV ε₁ often grazes zero, so the plasmon can be many eV wide, and another zero could have counted. Its energy hasn't been tested against measurement."], "values": {"unscreened_plasma_energy_of_free_electrons_eV": 1.66, "least_unscreened_plasma_energy_over_polarisations_eV": 1.47, "polarisation_of_plasmon_and_onset": "along a", "lowest_plasmon_eV": 18.77, "interband_onset_eV": null, "reflectance_percent": {"450 nm": 40, "550 nm": 43, "633 nm": 42, "650 nm": 41}, "permittivity_at_633_nm": {"ε1": 9.1, "ε2": 14}, "interband_ε2": {"0.5 eV": 49, "0.75 eV": 23, "1 eV": 20, "1.25 eV": 21, "1.5 eV": 15, "2 eV": 15, "3 eV": 13, "5 eV": 9.2}, "colour_CIELAB": {"L*": 71, "a*": -1, "b*": 3, "C*": 3}, "sunlight_absorbed_by_an_opaque_piece_percent": 54, "daylight_through_a_10_nm_film_percent": 30, "width_of_hyperbolic_range_eV": 0.0, "absorption_of_a_small_sphere_in_water_um2_per_um3": {"400 to 700 nm": 13, "700 to 1350 nm": 6.3}, "mean_interband_ε2_from_800_to_2500_nm": 23}, "structure": {"cell": {"a": 3.479, "b": 15.997, "c": 9.476}, "sites": [["Y", "4c", 0, 0.243, 0.25], ["Y", "8f", 0, 0.1064, 0.5601], ["Mo", "4c", 0, 0.0535, 0.25], ["B", "4c", 0, 0.4566, 0.25], ["B", "8f", 0, 0.2726, 0.5337], ["B", "8f", 0, 0.3657, 0.6476], ["B", "8f", 0, 0.4803, 0.5925]], "relaxed_in": "r²SCAN", "starting_structure": "a calculated one from the Alexandria database"}, "ground_state": {"method": "r²SCAN", "program": "dft", "energy_above_hull_meV_per_atom": 0, "magnetic_order": "none"}, "notes_on_the_results": {"notes": ["The free electrons' plasma energy is 1.66 eV (1.9 along a, 1.5 along b and 1.5 along c). The plasmon is given for light polarised along a, where the crystal conducts best. That polarisation's ε₁ first rises through zero at 0.13 eV, but with an ε₂ of 247 that is too damped to count as a plasmon. The lowest zero that is sharp, or has little loss, is the plasmon at 18.77 eV.", "For light polarised along a, the ε₂ of the transitions between bands is already over 1 at 0.3 eV, the lowest energy that is looked at, so no onset is given. A clear window, in which it stays under 1 just above the plasmon, is looked for only where the plasmon lies under 5 eV.", "At 633 nm, depending on the polarisation, it reflects 42% along a, 38% along b and 46% along c, a contrast of 8 points.", "The absorption of a small sphere of it in water has no strong, clear peak between 0.5 and 5 eV, but rises to 42 μm² per μm³ by 5 eV. The sphere's plasmon needs ε₁ near −3.5 and a small ε₂.", "From 6.51 eV to 8 eV, the highest that is looked at, ε₁ is negative for one polarisation and positive for another, and that is the widest of several such stretches. But to count as hyperbolic it has to be larger in size than ε₂ in both, and no such range is 0.05 eV wide. Within that stretch it comes nearest at 7.76 eV, where ε is −1.7 + 6.5i along a, 0.61 + 7.5i along b and 2.0 + 6.5i along c."]}, "run_times": {"this_property": ["r²SCAN single point with independent-particle optics (22 atoms, 240 k-points, 125 empty bands, k·p interpolation between the k-points): 16 min on 16 vCPUs (AMD EPYC)."]}}